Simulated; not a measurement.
{"formula": "Li2Ga2Se3S", "space_group": "C2", "property": "effective masses", "method": {"name": "r²SCAN without spin–orbit coupling or phonons, as the bare bands' conductivity masses, averaged over each edge's carriers at 300 K", "program": "The DFT code and BoltzTraP2 26.3.1", "known_error": "In our tests against HSE06 with spin–orbit coupling, r²SCAN's mean masses were 8% off for the electrons of 12 semiconductors and 13% off for the holes of nine, which were mostly too light."}, "notes": ["A carrier's mass is the harmonic mean over directions.", "The distance to the next band is the least at one k-point, among the states within 0.1 eV of the edge.", "The remaining notes are on the crystal's structure and ground state.", "The gap in r²SCAN is typically 20 to 30% too narrow, by our tests."], "structure": {"cell": {"a": 12.082, "b": 5.83, "c": 5.766, "beta": 117.82}, "sites": [["Li", "4c", 0.1182, 0, 0.8566], ["Ga", "4c", 0.1234, 0.5169, 0.3788], ["Se", "2a", 0, 0.283, 0], ["Se", "4c", 0.2501, 0.2641, 0.7355], ["S", "2b", 0, 0.7338, 0.5]], "relaxed_in": "r²SCAN", "starting_structure": "a calculated one from the Open Quantum Materials Database"}, "values": {"electron_mass_mₑ": 0.32, "electron_masses_by_direction_mₑ": {"at 6° from [10−1]": 0.31, "along b": 0.33, "at 25° from the normal to the ab plane": 0.34}, "electron_density_of_states_mass_mₑ": 0.31, "effective_density_of_conduction_states_at_300_K_per_cm3": 4.3e+18, "conduction_bottom_at": "Γ", "distance_to_the_next_conduction_band_eV": 0.59, "hole_mass_mₑ": 0.8, "hole_masses_by_direction_mₑ": {"at 12° from a": 0.41, "along b": 1.2, "at 12° from the normal to the ab plane": 2.2}, "hole_density_of_states_mass_mₑ": 0.94, "effective_density_of_valence_states_at_300_K_per_cm3": 2.3e+19, "valence_top_at": "Γ", "distance_to_the_next_valence_band_eV": 0.14}, "ground_state": {"method": "r²SCAN", "program": "dft", "energy_above_hull_meV_per_atom": 3, "magnetic_order": "none"}, "run_times": {"this_property": ["r²SCAN single point with band energies (8 atoms, 60 k-points, bands at 85 k-points): 31 s on 4 vCPUs (Intel Xeon).", "r²SCAN single point with band energies, 4 runs (8 atoms, 60 k-points): from 10 s to 30 s (both of those: bands at 320 k-points) on 16 vCPUs (Intel Xeon), summing to 70 s.", "BoltzTraP2, band interpolation and Boltzmann transport (8 atoms, 5 bands, 610 irreducible k-points): 6 s on 4 vCPUs (AMD EPYC).", "Together these used 21 vCPU-minutes."]}}